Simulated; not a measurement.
{"title": "Be dissolved in RuAl", "series": ["Be in intermetallic compounds, on a host atom's site", "Guests in RuAl, on the Al site", "Guests in RuAl, on the Ru site"], "method": "Plane-wave PAW DFT in our DFT code, in a neutral periodic cell of the ideal crystal, of fixed size, at 0 K, with no zero-point energy or spin–orbit coupling. The learned potential PET-MAD-S 1.6 proposed starting structures, and gives none of the values. r²SCAN relaxed them with quicker settings: a 2×2×2 k-mesh, a smearing of 0.2 eV, coarser grids, larger cores for a host's late metals, and plane waves that fade out around 390 eV. r²SCAN's energies are single points at those structures, on a 5×5×5 mesh (interpolated from a coarser one) with that cutoff at 450 eV and a search for lower electronic and magnetic states, and are extrapolated from a smearing of 0.1 eV to none. PBEsol, RPBE and optB86b-vdW gave single points on the coarse mesh, with spin only where r²SCAN has moments and with those structures stretched to each one's own lattice, and take r²SCAN's correction for the mesh.", "definitions": "A solution energy is that of putting one guest atom in the crystal, and is positive where that costs energy. The guest comes from hexagonal close-packed Be. A removed host atom goes to a reservoir at either of two limits. Each is where the host meets that pure element (hexagonal close-packed Ru; face-centred cubic Al) or, if that comes first, where the other element's vacancies cost nothing. Each method has its own limits, which are named as in r²SCAN. These are outer bounds, which ignore antisites, the host's other compounds and any that the guest would form. A relaxation volume is by how much the defect would swell a free crystal, from the cell's pressure. The strain energy is roughly what that swelling would take off the solution energy, and hasn't been taken off. A route's highest saddle includes the making of any vacancy, and so is its activation energy in equilibrium, along its easiest direction. Routes and sites that aren't listed aren't compared, and may be lower.", "known_errors": "These solution energies haven't been checked against measurements. In compounds, activation energies were on average 51% off the measured ones, and 9 of 10 were too high. That misses our mark for the values. In tests, a final mesh 1.6 times as dense moved 9 solution energies by 0.03 eV on average (0.9% of their size, and 0.06 eV at most). Cells of twice the size moved 15 solution energies by 0.05 eV on average (1.4% of their size, and 0.19 eV at most). VASP in our DFT code's place moved 9 solution energies by 0.01 eV on average (0.3% of their size, and 0.03 eV at most).", "doubts": ["Some of these results are doubtful; see the notes after them."], "host": {"name": "RuAl", "structure": "CsCl type", "space_group": "Pm-3m (221)", "r²SCAN lattice constants, Å": [2.983, 2.983, 2.983], "r²SCAN bulk modulus, GPa": 220, "supercell": "108 sites, at least 12.66 Å from their images", "formation energy, eV per atom": {"r²SCAN": -0.71, "PBEsol": -0.63, "RPBE": -0.63, "optB86b-vdW": -0.63}, "r²SCAN mean Bader charges, e": {"Ru": -2.12, "Al": 2.12}, "r²SCAN chemical potentials, in eV from the pure elements'": {"Ru-rich": {"Ru": 0.0, "Al": -1.42}, "Al-rich": {"Ru": -1.42, "Al": 0.0}}}, "sites": {"on the Ru site": {"solution energy, eV": {"against pure Ru": {"r²SCAN": 0.77, "PBEsol": 0.86, "RPBE": 0.84, "optB86b-vdW": 0.85}, "Ru-rich": {"r²SCAN": 0.77, "PBEsol": 0.86, "RPBE": 0.84, "optB86b-vdW": 0.85}, "Al-rich": {"r²SCAN": -0.65, "PBEsol": -0.39, "RPBE": -0.43, "optB86b-vdW": -0.4}}, "agreement": "r²SCAN, PBEsol, RPBE and optB86b-vdW put its value against pure Ru from 0.77 to 0.86 eV, a spread of 12% of r²SCAN's value.", "in r²SCAN": {"guest's nearest atoms' distances, Å": {"Al": [2.64, 2.64, 2.64, 2.64, 2.64, 2.65, 2.65, 2.65], "Ru": [2.9, 2.91, 2.91, 2.91, 2.91, 2.91]}, "guest's Bader charge, e": 0.52, "guest's Bader volume, Å³": 7.9, "guest's moment, μB": 0.0, "relaxation volume, Å³": -1.5, "those distances in the perfect crystal, Å": {"Al": [2.58, 2.58, 2.58, 2.58, 2.58, 2.58, 2.58, 2.58], "Ru": [2.98, 2.98, 2.98, 2.98, 2.98, 2.98]}, "guest's distance from the site, Å": 0.0, "largest move of a host atom, Å": 0.08, "strain energy of the fixed cell, eV": 0.0, "atoms around the guest (x y z from it, Å)": "Al 1.53 1.53 1.52; Al 1.53 -1.53 1.52; Al -1.53 -1.53 -1.52; Al -1.53 -1.53 1.52; Al 1.53 -1.53 -1.52; Al -1.53 1.53 -1.53; Al -1.53 1.53 1.53; Al 1.53 1.53 -1.53; Ru 0.00 0.00 -2.91; Ru 0.00 0.00 2.91; Ru -2.91 0.00 0.00; Ru 2.91 0.00 0.00; Ru 0.00 2.91 0.00; Ru 0.00 -2.91 0.00"}}, "on the Al site": {"solution energy, eV": {"against pure Al": {"r²SCAN": 1.52, "PBEsol": 1.37, "RPBE": 1.32, "optB86b-vdW": 1.37}, "Ru-rich": {"r²SCAN": 0.1, "PBEsol": 0.12, "RPBE": 0.06, "optB86b-vdW": 0.11}, "Al-rich": {"r²SCAN": 1.52, "PBEsol": 1.37, "RPBE": 1.32, "optB86b-vdW": 1.37}}, "agreement": "r²SCAN, PBEsol, RPBE and optB86b-vdW put its value against pure Al from 1.32 to 1.52 eV, a spread of 13% of r²SCAN's value.", "in r²SCAN": {"guest's nearest atoms' distances, Å": {"Ru": [2.52, 2.52, 2.52, 2.52, 2.52, 2.52, 2.52, 2.52], "Al": [3.0, 3.0, 3.0, 3.0, 3.0, 3.0]}, "guest's Bader charge, e": 1.48, "guest's Bader volume, Å³": 2.7, "guest's moment, μB": 0.0, "relaxation volume, Å³": -4.5, "those distances in the perfect crystal, Å": {"Ru": [2.58, 2.58, 2.58, 2.58, 2.58, 2.58, 2.58, 2.58], "Al": [2.98, 2.98, 2.98, 2.98, 2.98, 2.98]}, "guest's distance from the site, Å": 0.0, "largest move of a host atom, Å": 0.06, "strain energy of the fixed cell, eV": 0.01, "atoms around the guest (x y z from it, Å)": "Ru 1.45 1.45 -1.46; Ru -1.45 -1.45 1.45; Ru 1.45 1.45 1.46; Ru 1.45 -1.46 1.45; Ru -1.45 1.45 -1.46; Ru -1.45 1.45 1.46; Ru 1.45 -1.45 -1.46; Ru -1.46 -1.45 -1.46; Al 3.00 0.00 0.00; Al 0.00 3.00 0.00; Al 0.00 0.00 3.00; Al -3.00 0.00 0.00; Al 0.00 -3.00 0.00; Al 0.00 0.00 -3.00"}}}, "compared": {"Ru-rich": {"lowest of these sites": {"r²SCAN": "Al site", "PBEsol": "Al site", "RPBE": "Al site", "optB86b-vdW": "Al site"}, "each route's highest saddle over the guest on its lowest site, eV": {"by Ru vacancies": {"r²SCAN": 4.55, "PBEsol": 4.69, "RPBE": 4.33, "optB86b-vdW": 4.47}, "by Al vacancies": {"PBEsol": 5.6, "RPBE": 5.02, "optB86b-vdW": 5.29}}, "lowest of these routes": {"r²SCAN": "by Ru vacancies", "PBEsol": "by Ru vacancies", "RPBE": "by Ru vacancies", "optB86b-vdW": "by Ru vacancies"}}, "Al-rich": {"lowest of these sites": {"r²SCAN": "Ru site", "PBEsol": "Ru site", "RPBE": "Ru site", "optB86b-vdW": "Ru site"}, "each route's highest saddle over the guest on its lowest site, eV": {"by Ru vacancies": {"r²SCAN": 2.45, "PBEsol": 2.69, "RPBE": 2.28, "optB86b-vdW": 2.47}, "by Al vacancies": {"r²SCAN": 9.09, "PBEsol": 8.61, "RPBE": 8.05, "optB86b-vdW": 8.31}}, "lowest of these routes": {"r²SCAN": "by Ru vacancies", "PBEsol": "by Ru vacancies", "RPBE": "by Ru vacancies", "optB86b-vdW": "by Ru vacancies"}}}, "notes_on_the_results": {"doubts": ["The route by Ru vacancies has doubts, which its own record lists.", "The route by Al vacancies has doubts, which its own record lists."]}, "run_times": ["r²SCAN relaxation of the perfect supercell, in our DFT code (108 atoms): 33 s on 16 vCPUs (AMD EPYC).", "r²SCAN single points at the full cutoff, on the fine mesh with a search for lower electronic states, and on the coarse mesh, in our DFT code (108 atoms): 963 s on 16 vCPUs (AMD EPYC).", "single points in PBEsol, RPBE, optB86b-vdW, in our DFT code (108 atoms): 70 s on 8 vCPUs (AMD EPYC).", "relaxations of a reference crystal or molecule in each functional, in our DFT code, 8 runs (1 to 2 atoms): 5 to 18 s each on 8 vCPUs (AMD EPYC, Intel Xeon).", "a search for single sites' forms with the learned potential PET-MAD-S 1.6, which only proposes structures, 2 runs (108 atoms): 75 to 81 s each on 4 vCPUs (AMD EPYC).", "r²SCAN relaxations of one site, in our DFT code, 2 runs (108 atoms): 52 to 67 s each on 8 vCPUs (AMD EPYC 9755, Intel Xeon 6975P-C).", "r²SCAN single points at the full cutoff, on the fine mesh with a search for lower electronic states, and on the coarse mesh, in our DFT code, 2 runs (108 atoms): 45 to 71 s each on one H100.", "single points in PBEsol, RPBE, optB86b-vdW, in our DFT code, 2 runs (108 atoms): 10 to 11 s each on one H100."]}